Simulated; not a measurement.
{"step": "a step that breaks Ga140–O155, O158–Al213, O181–Al209, Al182–O239 and O286–H288 and forms Ga140–O158, Al143–O286, O155–H288, O181–Al213, Al196–O234, Al214–O238 and Al228–O286, which the search gave in place of Al–O + H₂O → Al–OH + H–O", "site": "one of the stack's own Al–O bonds", "place": "1.6 Å into the amorphous Al₂O₃ from interface 1, the Ga face, (0001), of Al₀.₂₅Ga₀.₇₅N under Al₂O₃", "stack": "Al₂O₃ on Al₀.₂₅Ga₀.₇₅N(0001)", "model": "The clean cell has 285 atoms and is 11.5 × 11.5 Å in the plane. It repeats 13 Å of Al₀.₂₅Ga₀.₇₅N and 11 Å of amorphous Al₂O₃, with no vacuum. The cell is a periodic stack of 13 Å of Al₀.₂₅Ga₀.₇₅N(0001), at GaN's r²SCAN lattice in the plane, and 11 Å of amorphous Al₂O₃, of about 3.2 g/cm³. The alloy's Al atoms lie at random, while its band edges are those of an ordered crystal. The channel's two faces have 12 N–Al, 10 Ga–O, 4 Al–O, 3 N–H and 1 Ga–H bonds. The film has just enough oxygen to close every shell. The learned potentials NEP89 and PET-MAD melted the film and cooled it over about 110 ps, with restraints that kept the faces' chosen bonds, the layers and a small dipole, and hindered its crystallising. It was chosen from several such quenches for a clean gap and a weak field in the channel, in r²SCAN, as Al₂O₃ on GaN(0001), whose elements were then changed. r²SCAN made and undid 24 defects in it, to let it settle, and relaxed its atoms and its period. A real interface has many local structures, and this is only one model. The disorder of so small a cell leaves a built-in field of about 0.6 V/nm in the film, in HSE06, which shifts its levels with depth. The Al₂O₃ has partly ordered, following the crystal, with its O in five planes, so it is no true glass, though its band edges are taken as the glass's.", "method": "Plane-wave PAW DFT in our DFT code, with waves that fade out about a cutoff of 510 eV and end at 561, the one k-point (¼, ¼, ¼) and 0.01 eV of Gaussian smearing. A model of springs sketched routes for this step, with its possible partners and the sides from which they meet. PET-MAD and another learned potential followed those, and proposed 4 routes. The meta-GGA r²SCAN took a single point at each one's top, and relaxed the ends of each, with all atoms free in a fixed lattice. It ran a climbing-image nudged elastic band of five inner images on 3 of them, and the one with about the lowest top is given, with a preference for the named bonds and for low ends. The screened hybrid HSE06 then relaxed that route's ends and band again. The values in the double range-separated hybrid HISS are single points on HSE06's structures. The values in r²SCAN+rVV10 and the GGA RPBE are single points on r²SCAN's structures. The periodic images of each stage's fitted dipole are removed by this study's own model of layered dielectrics. Every functional's start, top and end were solved with a search for lower electronic states. This is one step at one site of one model, and another mechanism can be lower. The energies have no vibrations, tunnelling or temperature.", "known_errors": "Against 10 measured activation energies of H₂'s reaction with dangling bonds and of the H's loss, with zero-point terms, HSE06 was 0.35 eV off on average (16% of their size). That missed our marks, but beat predicting no change between like cases. The others' mean misses were: HISS 0.36 eV (17%), r²SCAN 0.39 eV (18%). At the Si and Ge of a channel, its barriers counted from H₂ in the gas were on average 0.33 eV too low (21%), and its energies to free an H atom 0.48 eV too high (18%). Some of the measured barriers count from H₂ dissolved in the oxide, which could move that first error by 0.1 eV (6%) either way. Those are all in Si, SiGe, SiC or SiO₂, and no other material's, passivant's or step's energy was checked. In 162 cases drawn at random, a wider search from another seed found a top over 0.1 eV lower in r²SCAN for 11, by up to 1.05 eV (65% of its barrier). In 124 cases, VASP's r²SCAN barrier on the same structures differed by 0.01 eV on average (0.9%).", "notes": ["The path was begun for the named step, so a more direct one between these ends can be much lower.", "In HSE06 and r²SCAN the step between the relaxed ends differs from its name, as O155–H288 also forms and O158–H288 is parted at both ends.", "In HSE06 and r²SCAN no part of the molecule ends on the bond's own O158.", "In r²SCAN the path passes a well of at least 0.32 eV, so it is more than one step, and only one of its tops was climbed."], "conventions": "The reaction energy is the end's less the start's. Each is this route's own local minimum, with the reactants or the products side by side, and their lowest form can lie well under it. Atoms keep their numbers in the clean stack, but for added ones and the site's own H, which follow those, and z runs across the layers. Each near atom is given in one periodic image, so a bond may cross the cell's edge. An IAO charge is an atom's charge in our DFT code's intrinsic atomic orbitals.", "bonds_in_HSE06": {"broken": ["Ga140–O155", "O158–Al213", "O181–Al209", "Al182–O239", "O286–H288"], "formed": ["Ga140–O158", "Al143–O286", "O155–H288", "O181–Al213", "Al196–O234", "Al214–O238", "Al228–O286"]}, "reverse_barrier_eV": {"HSE06": 1.26, "HISS": 1.25, "r²SCAN": 1.3, "r²SCAN+rVV10": 1.31, "RPBE": 1.35}, "eV over the neutral site alone and H₂O in the gas": {"start": {"HSE06": 1.55, "HISS": 1.42, "r²SCAN": 1.33, "r²SCAN+rVV10": 1.07, "RPBE": 2.4}, "top": {"HSE06": 2.19, "HISS": 2.08, "r²SCAN": 1.99, "r²SCAN+rVV10": 1.73, "RPBE": 3.07}, "end": {"HSE06": 0.94, "HISS": 0.82, "r²SCAN": 0.69, "r²SCAN+rVV10": 0.42, "RPBE": 1.73}}, "agreement_of_the_functionals": {"spread_of_the_barrier": "0.03 eV, or 5% of HSE06's barrier", "all_give_the_reaction_energy_one_sign": true}, "paths": {"HSE06": {"distance_along_it_angstrom": [0.0, 1.07, 2.17, 3.43, 4.87, 6.12, 7.39], "uncorrected_energy_eV": [0.0, 0.36, 0.35, 0.65, 0.19, -0.04, -0.6], "lengths_angstrom": {"Ga140–O155": [1.87, 1.9, 1.91, 1.92, 2.0, 2.48, 2.83], "Ga140–O158": [2.7, 2.81, 2.61, 2.44, 2.19, 2.07, 1.91], "Al143–O286": [2.6, 3.14, 2.97, 2.12, 1.9, 1.92, 1.98], "O155–H288": [4.9, 4.53, 3.83, 3.26, 2.01, 1.21, 1.0], "O158–Al213": [2.11, 2.68, 3.0, 3.03, 3.19, 3.34, 3.57], "O158–Al230": [2.88, 2.91, 3.26, 3.38, 3.46, 3.61, 3.71], "O158–H288": [2.63, 1.96, 1.39, 1.06, 0.96, 1.12, 1.43], "O181–Al209": [1.93, 1.94, 1.93, 1.92, 1.94, 2.0, 2.76], "O181–Al213": [3.58, 3.32, 3.19, 3.15, 2.94, 2.63, 1.86], "Al182–O239": [2.01, 2.02, 2.04, 2.03, 2.02, 2.04, 2.37], "Al196–O234": [2.65, 2.49, 2.31, 2.24, 2.13, 2.07, 2.12], "Al214–O238": [2.96, 2.91, 2.79, 2.71, 2.43, 2.15, 2.0], "Al228–O286": [2.77, 2.82, 2.83, 3.17, 2.97, 2.51, 2.13], "Al230–O286": [2.12, 1.97, 1.85, 1.89, 1.9, 1.96, 2.06], "O286–H288": [0.98, 0.96, 1.0, 1.25, 2.17, 2.91, 3.05]}}, "r²SCAN": {"distance_along_it_angstrom": [0.0, 1.12, 2.22, 4.07, 5.36, 6.75, 7.97], "uncorrected_energy_eV": [0.0, 0.37, 0.05, 0.66, 0.22, -0.08, -0.63], "lengths_angstrom": {"Ga140–O155": [1.87, 1.9, 1.91, 1.92, 1.98, 2.47, 2.82], "Ga140–O158": [2.71, 2.79, 2.33, 2.42, 2.21, 2.07, 1.91], "Al143–O286": [2.54, 3.13, 2.47, 2.1, 1.9, 1.92, 1.98], "O155–H288": [4.91, 4.53, 4.73, 3.27, 2.15, 1.23, 1.01], "O158–Al213": [2.09, 2.71, 2.7, 3.03, 3.16, 3.34, 3.58], "O158–Al230": [2.87, 2.92, 3.2, 3.38, 3.44, 3.6, 3.7], "O158–H288": [2.62, 1.95, 2.52, 1.07, 0.97, 1.12, 1.42], "O181–Al209": [1.93, 1.94, 1.94, 1.93, 1.94, 2.0, 2.74], "O181–Al213": [3.57, 3.29, 3.28, 3.13, 2.95, 2.61, 1.86], "Al182–O239": [2.0, 2.01, 2.01, 2.02, 2.02, 2.03, 2.31], "Al196–O234": [2.66, 2.49, 2.48, 2.23, 2.14, 2.07, 2.11], "Al214–O238": [2.94, 2.87, 2.78, 2.66, 2.43, 2.12, 1.99], "Al228–O286": [2.79, 2.82, 2.86, 3.18, 3.04, 2.53, 2.14], "Al230–O286": [2.15, 1.98, 2.09, 1.9, 1.9, 1.96, 2.06], "O286–H288": [0.98, 0.96, 0.98, 1.26, 2.06, 2.9, 3.05]}}}, "hydrogen's_vibrations_in_r²SCAN": {"moving_atoms_with_all_others_held": ["H288"], "harmonic_modes_per_cm": {"start": [713, 1255, 3341], "top": [808, 1602, 1884], "end": [976, 1279, 2666]}, "note": "The top's unstable mode needs atoms that are held here, so it isn't among these, and the top's zero-point term keeps a mode too many.", "zero_point_energy_to_add_eV": {"barrier": {"H": -0.063, "D": -0.044}, "reverse_barrier": {"H": -0.039, "D": -0.027}, "reaction_energy": {"H": -0.024, "D": -0.017}}}, "electrons_in_HSE06": {"gap of Al₀.₂₅Ga₀.₇₅N, eV": 3.71, "start": {"iao_charges": {"O286": -0.65, "H287": 0.37, "H288": 0.39, "O158": -0.9, "Al230": 1.31}}, "top": {"iao_charges": {"O286": -0.74, "H287": 0.4, "H288": 0.37, "O158": -0.86, "Al230": 1.31}}, "end": {"iao_charges": {"O286": -0.72, "H287": 0.41, "H288": 0.38, "O158": -0.86, "Al230": 1.3}}}, "ends_in_HSE06": {"start": [{"atom": "O286", "bonds_angstrom": {"H288": 0.977, "H287": 0.998, "Al230": 2.118}, "bond_angles_degrees": [101.9, 103.9, 113.6]}, {"atom": "H287", "bonds_angstrom": {"O286": 0.998}}, {"atom": "H288", "bonds_angstrom": {"O286": 0.977}}, {"atom": "O158", "bonds_angstrom": {"Al228": 1.743, "Al143": 1.807, "Al213": 2.111}, "bond_angles_degrees": [94.9, 126.8, 138.2]}, {"atom": "Al230", "bonds_angstrom": {"O225": 1.796, "O197": 1.802, "O151": 1.877, "O212": 1.902, "O286": 2.118}}], "end": [{"atom": "O286", "bonds_angstrom": {"H287": 0.97, "Al143": 1.984, "Al230": 2.058, "Al228": 2.132}, "bond_angles_degrees": [94.0, 97.0, 113.0, 113.6, 115.8, 124.6]}, {"atom": "H287", "bonds_angstrom": {"O286": 0.97}}, {"atom": "H288", "bonds_angstrom": {"O155": 1.003}}, {"atom": "O158", "bonds_angstrom": {"Al228": 1.766, "Ga140": 1.907, "Al143": 2.005}, "bond_angles_degrees": [94.9, 105.8, 151.8]}, {"atom": "Al230", "bonds_angstrom": {"O225": 1.79, "O197": 1.808, "O151": 1.886, "O212": 1.92, "O286": 2.058}}]}, "near_atoms_in_HSE06_angstrom": {"start": {"H288": [-0.26, -1.5, 0.81], "O158": [0.25, 0.79, -0.37], "O286": [-1.01, -1.11, 0.31], "Al143": [-0.35, 0.07, -1.91], "H287": [-1.69, -1.84, 0.3], "Al228": [1.45, 0.11, 0.7], "O212": [-0.5, 1.35, 2.0], "Al230": [-2.03, 0.43, 1.35], "O278": [1.23, -1.3, 1.76], "O162": [2.54, -0.83, -0.32], "O171": [2.02, 1.35, 1.77], "N122": [-0.08, 1.78, -2.69], "Al213": [0.02, 2.57, 0.73], "O155": [1.43, 2.96, -0.32], "O157": [0.86, -3.14, -0.26], "Al147": [2.62, -0.74, -2.08], "Ga140": [1.67, 2.35, -2.07], "O197": [-2.57, -1.04, 2.26], "Al200": [2.35, -2.41, 0.64], "O151": [-3.31, 0.07, 0.02], "O152": [-1.52, 3.1, -0.09], "O154": [-2.8, -2.82, 0.03], "N126": [3.01, 1.03, -2.6], "Ga139": [-2.68, -2.37, -1.91], "O225": [-3.13, 1.65, 2.07], "Al275": [-4.08, -1.45, 1.02], "Al214": [0.93, -4.58, 0.76], "O238": [0.69, 4.11, 1.78], "Al279": [2.21, 4.26, 0.61], "Al276": [-2.25, -4.37, 0.75], "Al196": [-2.85, 4.15, 0.61], "O181": [-2.72, 4.18, 2.37], "O234": [-3.45, -5.13, 1.69], "O239": [-3.73, 4.24, 4.54], "Al209": [-3.64, 5.58, 3.32], "Al182": [-5.41, 3.22, 4.96]}, "top, those over 0.1 Å from the start": {"H288": [0.0, 0.0, 0.0], "O158": [0.77, 0.5, -0.53], "O286": [-1.16, -0.48, 0.0], "Al143": [-0.42, -0.04, -1.94], "H287": [-1.45, -1.39, 0.19], "Al228": [1.88, 0.06, 0.73], "O212": [-0.46, 1.53, 1.9], "Al230": [-2.08, 0.55, 1.28], "O278": [1.42, -1.29, 1.76], "O162": [2.85, -0.94, -0.31], "O171": [2.14, 1.36, 1.8], "N122": [-0.17, 1.74, -2.6], "Al213": [-0.15, 2.99, 0.92], "O155": [1.26, 3.0, -0.2], "Ga140": [1.59, 2.3, -1.96], "O197": [-2.46, -0.97, 2.18], "O151": [-3.53, 0.21, 0.05], "O152": [-1.62, 3.25, -0.05], "O154": [-2.74, -2.7, 0.04], "O238": [0.65, 4.39, 1.82], "Al276": [-2.23, -4.26, 0.75], "Al196": [-2.97, 4.38, 0.65], "O234": [-3.39, -5.26, 1.61]}, "end, those over 0.1 Å from the start": {"H288": [0.95, 2.21, -0.03], "O158": [1.06, 1.0, -0.77], "O286": [-0.63, -0.4, 0.09], "Al143": [-0.32, 0.01, -1.83], "H287": [-0.91, -1.31, 0.28], "Al228": [1.39, -0.01, 0.64], "O212": [-0.58, 1.61, 2.01], "Al230": [-2.0, 0.55, 1.28], "O278": [1.31, -1.36, 1.8], "O162": [2.52, -1.02, -0.32], "O171": [2.01, 1.21, 1.78], "N122": [-0.22, 1.72, -2.72], "Al213": [-0.65, 3.33, 1.32], "O155": [0.86, 3.16, 0.29], "O157": [0.82, -3.3, -0.2], "Ga140": [1.63, 2.09, -2.22], "O197": [-2.39, -0.98, 2.16], "Al200": [2.31, -2.54, 0.66], "O152": [-1.76, 3.25, -0.14], "N126": [3.07, 0.9, -2.7], "Al275": [-3.97, -1.42, 0.93], "Al214": [0.9, -4.78, 0.91], "O238": [0.52, 4.94, 1.88], "Al279": [2.11, 4.35, 0.68], "Al276": [-2.27, -4.28, 0.82], "Al196": [-3.03, 4.39, 0.62], "O181": [-2.16, 3.98, 2.19], "O234": [-3.37, -5.45, 1.72], "O239": [-3.49, 4.36, 4.37], "Al209": [-3.67, 5.87, 3.52]}}, "other_routes_in_r²SCAN": ["Its top lies 0.03 eV under the given one's, and in it O157–H288 also breaks.", "Its top lies 0.03 eV under the given one's, and in it O197–H287 also breaks."], "run_times": ["r²SCAN relaxation in our DFT code (285 atoms): 55 s on 16 vCPUs (AMD EPYC).", "r²SCAN single point with a search for lower states in our DFT code, 4 runs (285 to 288 atoms): 111 to 274 s each on 16 vCPUs (AMD EPYC, AMD EPYC 9R45, Intel Xeon).", "sketches of the reaction's routes from a model of springs: 5 s on 2 vCPUs (AMD EPYC).", "searches for saddles and their ends with a learned potential, and not DFT (288 atoms): 47 s on one shared H100.", "r²SCAN single point in our DFT code, 4 runs (288 atoms): 51 to 129 s each on 16 vCPUs (AMD EPYC, Intel Xeon).", "r²SCAN relaxation of a reaction's end in our DFT code, 7 runs (288 atoms): 125 to 360 s each on 16 vCPUs (AMD EPYC 9755, Intel Xeon, Intel Xeon 6975P-C).", "search of the reaction's routes with the learned potential PET-MAD (288 atoms): 1,313 s on 16 vCPUs (AMD EPYC).", "r²SCAN elastic band in our DFT code, 3 runs (288 atoms): 761 to 2,938 s each on 16 vCPUs (AMD EPYC, Intel Xeon).", "HSE06 relaxation in our DFT code (285 atoms): 322 s on 16 vCPUs (AMD EPYC).", "HSE06 single point with a search for lower states in our DFT code (285 atoms): 36 s on one H200.", "HSE06 relaxation of a reaction's end in our DFT code, 2 runs (288 atoms): 425 to 480 s each on 16 vCPUs (AMD EPYC).", "HSE06 elastic band in our DFT code (288 atoms): 108 s on one H100.", "HSE06 single point with a search for lower states in our DFT code, 3 runs (288 atoms): 36 s each on one H100.", "HISS single point with a search for lower states in our DFT code, 3 runs (288 atoms): 50 to 52 s each on one H100.", "HISS single point with a search for lower states in our DFT code (285 atoms): 59 s on one H200.", "RPBE single point with a search for lower states in our DFT code, 4 runs (285 to 288 atoms): 93 to 337 s each on 16 vCPUs (AMD EPYC, Intel Xeon).", "r²SCAN+rVV10 single point with a search for lower states in our DFT code, 4 runs (285 to 288 atoms): 195 to 372 s each on 16 vCPUs (AMD EPYC, Intel Xeon, Intel Xeon 6975P-C).", "r²SCAN displacements of hydrogen in our DFT code, 3 runs (288 atoms): 336 to 551 s each on 16 vCPUs (Intel Xeon)."]}